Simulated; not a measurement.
{"formula": "Ba4CuZn", "space_group": "P4/mmm", "property": "orbital make-up of the electronic states", "method": {"name": "r²SCAN+rVV10, with Löwdin's projections of the states", "program": "our DFT code", "known_error": "In our tests on 61 crystals, our DFT code and VASP agreed within 0.05 eV on a centre and 1 point on a share nine times in ten, but another choice of orbitals often changes a share by 10 to 60% of itself, and typically moves a centre by 0.1 eV, or by 0.3 for an early metal's d and 0.7 for a metal's p."}, "notes": ["Our DFT code projects the states on free atoms' orbitals, made orthogonal by Löwdin's method, and our own script averages over energy, so counts and shares are approximate."], "caution": "The crystal's structure or ground state is in some doubt; see the notes after the results.", "values": {"filled_shells": null, "shares_at_the_fermi_level_percent": null}, "structure": {"cell": {"a": 4.029, "c": 15.158}, "sites": [["Ba", "2g", 0, 0, 0.3724], ["Ba", "2h", 0.5, 0.5, 0.1211], ["Cu", "1a", 0, 0, 0], ["Zn", "1d", 0.5, 0.5, 0.5]], "relaxed_in": "r²SCAN+rVV10", "starting_structure": "a calculated one from the Alexandria database"}, "ground_state": {"method": "r²SCAN+rVV10", "program": "our DFT code", "energy_above_hull_meV_per_atom": 34, "magnetic_order": "ferromagnetic", "kind_of_order_is_decided_in_this_method": false}, "notes_on_the_results": {"notes": ["A run for this analysis departs from the ground state's: a moment differs by 0.17 μB. So one of the two isn't converged, or they are in different states. For that reason its figures, which follow, don't count as the crystal's values. Filled states per atom, of the shells that this analysis covers, with their centre, and in brackets their mean energies around the 10% and the 90% mark: Ba 5p, 6.0 electrons at −14.32 eV (−14.65 to −14.00); Cu 3d, 9.9 electrons at −2.61 eV (−2.74 to −2.46); Zn 3d, 10.0 electrons at −7.21 eV (−7.26 to −7.16). Energies are from the Fermi level, and states are counted down to −12 eV, or −17 for Ba 5p and Zn 3d. A shell may have gaps between its marks, and a little weight in a distant band can pull either one far out.", "A run for this analysis departs from the ground state's: a moment differs by 0.17 μB. So one of the two isn't converged, or they are in different states. For that reason its figures, which follow, don't count as the crystal's values. States at the Fermi level, per eV and per atom of each element: Ba 5d 1.056, Cu 3d 0.080 and Zn 3d 0.008. So the states there are 71% Ba 5d, 1% Cu 3d and 27% in other orbitals. The d shell of Ba is wide enough to take in part of its neighbours' states, so its share can be too high. All the states, of both spins, per eV and atom: 0.987 at the Fermi level. Below it they average 0.981 over 0.3 eV and 0.750 over 1.5 eV, and above it 0.868 and 1.102. Within 1.5 eV of the Fermi level, and averaged over about 0.1 eV, that density is highest (1.42) at +1.15 eV. It is lowest (0.12) at the lower end of that range.", "The remaining notes are on the crystal's structure and ground state.", "The magnetic order is undecided, since no order with opposed spins was tried. DFT often gives a metal weak moments that the real one lacks, so this one's may not be real."]}, "run_times": {"this_property": ["Our DFT code, r²SCAN+rVV10 single point with density of states, 4 runs (6 atoms, 1,280-point k-mesh for the density of states, spin-polarised): from 55 s (243 k-points) to 4.3 min (676 k-points) on 16 vCPUs (AMD EPYC), summing to 10 min.", "Of these, the runs added for the analysis of the shells (methods run: r²SCAN+rVV10) used 79 vCPU-minutes.", "Of these, the runs added for the analysis of the Fermi level (methods run: r²SCAN+rVV10) used 84 vCPU-minutes.", "A calculation may also rest on runs that weren't added for it."]}}